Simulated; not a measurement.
{"formula": "CdCr2O4", "space_group": "Fd-3m", "property": "relaxed structure and ground state", "method": {"name": "r²SCAN+U (U = 1 eV on Cr)", "program": "dft", "in_general": "The crystal is relaxed with density functional theory in a plane-wave PAW code, using r²SCAN+U, with spin. That is r²SCAN, a meta-GGA functional, with Dudarev's U of 1.4 eV on Ti, 1 eV on V, 1 eV on Cr, 1.7 eV on Mn, 2.5 eV on Fe, 2.3 eV on Co, 2.4 eV on Ni, 2.7 eV on Mo and 3 eV on W. DFT starts from a learned potential's guess (PET-MAD or PET-OMat) where that lies near the starting structure, and from the starting structure too where the guess goes far. A few collinear magnetic orders are tried wherever a moment survives, and the relaxation keeps the starting symmetry unless such an order, or an order of the orbitals, lowers it. All this is at 0 K, for perfectly ordered crystals, without zero-point energy, spin–orbit coupling or long-range dispersion forces. Each U acts on the metal's d orbitals, made orthogonal to its neighbours' orbitals. Shinagawa et al. fitted the values to oxides' enthalpies and cathodes' voltages (2026, arXiv:2611.35542), and we refitted V's and Fe's to measured enthalpies, since theirs act on other orbitals and are too strong on these. With a U the d electrons can settle in several states. So where a magnetic ion's electrons have a choice of orbitals, or a magnet has little or no gap, the DFT code searches for the lowest state within the cell. Where its orbitals have less symmetry than the crystal, the atoms are free to follow. Bonding puts some charge into orbitals that are formally empty, most often under 0.4 of an electron for each orbital and spin, but up to about 0.75 in those that point at the anions around trivalent or tetravalent Mn or Ni. So a d shell's printed occupations add up to more than its ion's count, by about 0.3 for a divalent ion in an oxide, 1 for a trivalent one, 2 for a tetravalent one, and 2 to 4.5 where it is formally empty.", "caveats": ["The reference energies of O₂, F₂, Cl₂ and each metal with a U, and most values of U, were fitted to measured formation enthalpies, which may have included this crystal's."]}, "structure": {"origin_choice": 2, "cell": {"a": 8.624}, "sites": [["Cd", "8a", 0.125, 0.125, 0.125], ["Cr", "16d", 0.5, 0.5, 0.5], ["O", "32e", 0.2685, 0.2685, 0.2685]], "relaxed_in": "r²SCAN+U (U = 1 eV on Cr)", "starting_structure": "a measured one from the Crystallography Open Database", "before_relaxation": {"space_group": "Fd-3m", "origin_choice": 2, "cell": {"a": 8.596}, "sites": [["Cd", "8a", 0.125, 0.125, 0.125], ["Cr", "16d", 0.5, 0.5, 0.5], ["O", "32e", 0.2646, 0.2646, 0.2646]]}}, "values": {"volume_Å3_per_atom": 11.46, "density_g_per_cm3": 5.81, "formation_energy_eV_per_atom": -2.118, "band_gap_eV": 2.52, "least_direct_gap_eV": 2.61, "magnetic_order": "ferromagnetic", "net_spin_moment_μB_per_formula_unit": 6.0, "largest_atomic_spin_moment_μB": 2.5}, "measured": ["Measured at an unlisted temperature: a = 8.596 Å (Raccah et al., Journal of Applied Physics, 1966; COD 9012052). The relaxed volume is 1.0% larger. In the measured cell, the relaxed fractional coordinates put every atom within 0.06 Å of its measured place."], "notes_on_the_results": {"notes": ["Relaxed CdCr₂O₄: space group Fd-3m, 14 atoms in the primitive cell, 11.46 Å³ per atom, 5.81 g/cm³", "Neighbours: Cd has 4 O at 2.14 Å [CdO₄ tetrahedron]. Cr has 6 O at 2.01 Å [CrO₆ octahedron, angles 81 to 99°]. O has 3 Cr at 2.01 Å and 1 Cd at 2.14 Å. The shortest Cr–Cr distance is 3.05 Å, Cd–Cr 3.58 Å and Cd–Cd 3.73 Å.", "Formation energy: −2.118 eV per atom, from hcp Cd (space group P6_3/mmc), Cr's fitted energy and O₂'s fitted energy.", "Magnetism: ferromagnetic, with a net moment of 6.00 μB per formula unit (μ₀M = 0.872 T). The moments within atomic spheres, whose radii are about 0.4 of each atom's shortest bond and so grow with it, are Cr 2.50 μB.", "This is the lowest state found from seven collinear starts. On the structure relaxed from parallel spins, rougher runs with fewer k-points give the states these energies in meV per Cr, by the share of Cr–Cr pairs that are opposed: parallel, 0; 1/4 at 3.05 Å and half at 5.28 Å, +2.2; 1/3 at 3.05 Å and 2/3 at 5.28 Å, +2.6; 2/3 at 3.05 Å and 1/3 at 5.28 Å, +5.6. With each relaxed and with the full k-points, the best other state lies 1.7 meV per Cr higher. The list leaves out further states, from +5.7 up.", "Occupations of the d shells' natural orbitals, out of 1 for each spin, with U = 1 eV on Cr: Cr, majority 0.98 × 3, 0.31 × 2 and minority 0.23 × 2, 0.09, 0.08 × 2.", "Band gap (r²SCAN+U): 2.52 eV, from the top of the valence bands at a point near k = (1, 0.21, 0.21) in the majority spin to the bottom of the conduction bands at Γ in the other. The least direct gap within one spin is 2.61 eV, at a point near k = (0.95, 0, 0). Here k is in the reciprocal axes of the conventional cell."]}, "run_times": {"this_calculation": ["r²SCAN+U single point, 9 runs: from 4 s (14 atoms, 4×4×4 k-mesh, light settings) to 29 s (28 atoms, 32 k-points, spin-polarised, light settings) on 4 vCPUs, summing to 2.4 min.", "r²SCAN+U single point, 2 runs (28 atoms, 108 k-points, spin-polarised): 25 to 43 s each on 16 vCPUs (AMD EPYC).", "r²SCAN+U relaxation (14 atoms, 4×4×4 k-mesh, spin-polarised, 5 steps): 72 s on 4 vCPUs (Intel Xeon).", "r²SCAN+U relaxation, 2 runs (28 atoms, spin-polarised, 5 steps): 51 s (36 k-points) and 65 s (32 k-points) on 16 vCPUs (AMD EPYC).", "r²SCAN+U single point with band energies, 3 runs (14 atoms, 6×6×6 k-mesh, spin-polarised): from 27 s (bands at 17 k-points) to 35 s (bands at 18 k-points) on 4 vCPUs (Intel Xeon), summing to 95 s.", "Together these used 70 vCPU-minutes."]}}